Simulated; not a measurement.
{"formula": "NiMoO4", "space_group": "C2/m", "property": "electronic permittivity and Born charges", "method": {"name": "HSE06 perturbation theory, with the ions held, on the structure from r²SCAN+U (U = 2.4 eV on Ni and 2.7 eV on Mo), in its magnetic order", "program": "dft", "known_error": "In our tests of HSE06 on 15 magnetic insulators, beside four in which it gave no value or didn't finish, the electronic permittivity was typically 6% from the measured one, and no crystal's mean error was much over 10%, except in two compounds of Eu, whose values were 20 and 51% too high."}, "notes": ["The indices and the reflectance, at normal incidence, hold well below the gap and above the vibrations, and the polarisability is by Clausius and Mossotti's relation. A single permittivity is a mean over directions, and the single index and the reflectance follow from the mean electronic permittivity. The principal indices are listed lowest first, and the birefringence is their spread.", "Tensors have x along a and y in the plane of a and b, and a Born tensor is that of the atom at its site's listed position, with a row for each direction of the field. An element's sites are numbered in the structure's order.", "The structure's stability wasn't tested in HSE06.", "The remaining notes are on the crystal's structure and ground state.", "In our tests on oxides of divalent Mn or Ni, the gap in r²SCAN with a U was mostly too narrow, by up to 1.8 eV.", "r²SCAN+U can choose the wrong magnetic order, or give one to a crystal that really has none."], "caution": "The crystal's structure or ground state is in some doubt; see the notes after the results.", "values": {"electronic_permittivity": 4.37, "refractive_index": 2.09, "principal_refractive_indices": [2.057, 2.06, 2.15], "birefringence": 0.093, "reflectance_below_the_gap": 0.124, "electronic_polarisability_Å3_per_formula_unit": 9.32, "electronic_permittivity_tensor": [[4.3, 0, -0.15], [0, 4.24, 0], [-0.15, 0, 4.55]], "born_charges_e": [{"site": "Ni1", "mean": 2.64, "tensor": [[2.63, 0, -0.13], [0, 2.71, 0], [-0.49, 0, 2.57]]}, {"site": "Ni2", "mean": 2.59, "tensor": [[3.03, 0, -0.13], [0, 2.32, 0], [-0.42, 0, 2.41]]}, {"site": "Mo1", "mean": 5.15, "tensor": [[4.92, 0, -0.44], [0, 4.76, 0], [0.23, 0, 5.76]]}, {"site": "Mo2", "mean": 5.35, "tensor": [[4.58, 0, -0.35], [0, 5.18, 0], [-0.03, 0, 6.3]]}, {"site": "O1", "mean": -2.39, "tensor": [[-2.55, 0, 1.32], [0, -1.61, 0], [1.73, 0, -3.02]]}, {"site": "O2", "mean": -2.3, "tensor": [[-1.38, 0, 0.2], [0, -1.82, 0], [-0.13, 0, -3.7]]}, {"site": "O3", "mean": -2.3, "tensor": [[-1.97, -0.21, 0.72], [0.01, -1.64, 0.72], [0.58, 0.74, -3.28]]}, {"site": "O4", "mean": -1.6, "tensor": [[-2.12, -1.23, -0.55], [-1.34, -1.75, -0.52], [-0.59, -0.46, -0.93]]}, {"site": "O5", "mean": -1.62, "tensor": [[-1.52, -1.26, -0.4], [-1.19, -2.37, -0.55], [-0.44, -0.67, -0.96]]}]}, "structure": {"cell": {"a": 9.611, "b": 8.793, "c": 7.65, "beta": 114.03}, "sites": [["Ni", "4g", 0, 0.1856, 0], ["Ni", "4i", 0.1852, 0, 0.3426], ["Mo", "4h", 0, 0.2188, 0.5], ["Mo", "4i", 0.2194, 0, 0.8619], ["O", "4i", 0.1503, 0, 0.0603], ["O", "4i", 0.1529, 0, 0.5888], ["O", "8j", 0.0011, 0.1513, 0.7368], ["O", "8j", 0.1559, 0.3381, 0.5793], ["O", "8j", 0.1613, 0.3443, 0.0783]], "relaxed_in": "r²SCAN+U (U = 2.4 eV on Ni and 2.7 eV on Mo)", "starting_structure": "a calculated one from the Materials Project"}, "ground_state": {"method": "r²SCAN+U", "program": "dft", "energy_above_hull_meV_per_atom": 0, "magnetic_order": "ferromagnetic", "kind_of_order_is_decided_in_this_method": false}, "notes_on_the_results": {"notes": ["The remaining notes are on the crystal's structure and ground state.", "The magnetic order is undecided, since the lowest states are too close to rank with confidence.", "The gap depends on the order: in r²SCAN+U and on the same k-points, another state, with opposed spins and no net moment, has a gap that is 0.14 eV wider."]}, "run_times": {"this_property": ["HSE06 single point (24 atoms, 9 k-points, spin-polarised): 2.2 min on 16 vCPUs (AMD EPYC).", "HSE06 DFPT permittivity and Born charges with their ground state, 2 runs (24 atoms, spin-polarised): 39 min (9 k-points) and 98 min (36 k-points) on 16 vCPUs (AMD EPYC).", "Together these used 37 vCPU-hours."]}}